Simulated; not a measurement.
{"formula": "Rb2TlNpO6", "space_group": "I4/mmm", "property": "relaxed structure and formation energy", "method": {"name": "r²SCAN", "program": "dft", "known_error": "On compounds of Pa to Cm in our tests, with or without rVV10, it missed over 50 measured formation enthalpies by 0.07 to 0.08 eV per atom and 147 volumes by 2.2% on average."}, "notes": ["A learned potential took the relaxation's first steps, and DFT finished it. No distortion of lower symmetry was looked for, except any that an order of spins or orbitals brings, so the crystal may be unstable against one.", "The values with spin–orbit coupling rest on a further run, with no atom moved. All the others leave it out. With Pa to Cm we haven't tested the coupling's effect on the formation energy against measurement, and it can differ much between functionals and between programs.", "The hull is built from a list of measured and predicted phases of these elements, in the same method. Most of those were relaxed by a learned potential and then loosely by DFT, which in a few left the potential's cell as it was.", "In our tests the cohesive energies of Th to Cm missed by up to 1 eV per atom.", "Without spin–orbit coupling, which lowers free atoms of Tl, Pb, Bi and Po, the cohesive energy is too high.", "A label such as O1 counts that element's sites, in the structure's order.", "The formation energy is relative to bcc Rb, hcp Tl, α-Np and O₂ molecules.", "Our list of phases has no other structure of this formula, so none was compared.", "Neptunium has no stable isotope, so this crystal is radioactive.", "Where empty 5f levels set the gap, that in r²SCAN can be far narrower than a hybrid functional's, and we haven't tested it against measurement.", "With spin–orbit coupling a gap in r²SCAN is usually too narrow, so it needn't be nearer the real one than the gap without."], "structure": {"cell": {"a": 6.267, "c": 8.446}, "sites": [["Rb", "4d", 0, 0.5, 0.25], ["Tl", "2a", 0, 0, 0], ["Np", "2b", 0, 0, 0.5], ["O", "4e", 0, 0, 0.2386], ["O", "8h", 0.2827, 0.2827, 0]], "relaxed_in": "r²SCAN", "before_relaxation": {"source": "a calculated one from the Alexandria database", "space_group": "I4/mmm", "cell": {"a": 6.355, "c": 8.503}, "sites": [["Rb", "4d", 0, 0.5, 0.25], ["Tl", "2a", 0, 0, 0], ["Np", "2b", 0, 0, 0.5], ["O", "4e", 0, 0, 0.2418], ["O", "8h", 0.2825, 0.2825, 0]]}}, "values": {"formation_energy_eV_per_atom": -2.053, "energy_above_hull_meV_per_atom": 40, "cohesive_energy_eV_per_atom": 4.55, "band_gap_eV": 1.3, "gap_is_direct": true, "least_direct_gap_eV": 1.3, "density_g_per_cm3": 7.09, "volume_Å3_per_atom": 16.58, "magnetic_order": "none", "formation_energy_with_spin_orbit_eV_per_atom": -2.077, "band_gap_with_spin_orbit_eV": 0.95, "least_direct_gap_with_spin_orbit_eV": 0.99, "dimensions_of_bonding": 3, "is_polar": false, "nearest_neighbours_Å": {"Np–O": 1.93, "Tl–O": 2.02, "Rb–O": 3.07}, "neighbours": {"Rb": "12 O (8 at 3.07 and 4 at 3.13 Å) [RbO₁₂ cuboctahedron]", "Tl": "6 O (2 at 2.02 and 4 at 2.51 Å, the nearest two 180° apart)", "Np": "6 O (4 at 1.93 and 2 at 2.21 Å) [NpO₆ octahedron, uneven bonds]", "O1": "1 Tl at 2.02 Å, 1 Np at 2.21 Å and 4 Rb at 3.13 Å", "O2": "1 Np at 1.93 Å, 1 Tl at 2.51 Å and 4 Rb at 3.07 Å"}, "shortest_distances_of_other_pairs_Å": {"Rb–Tl": 3.78, "Rb–Np": 3.78}, "lowest_mixture_of_other_formulas": [{"formula": "Rb2NpO4", "space_group": "I4/mmm", "share_of_atoms": 0.7, "formation_energy_eV_per_atom": -2.708, "structure_is_from": "the Materials Project"}, {"formula": "Tl2O3", "space_group": "Ia-3", "share_of_atoms": 0.25, "formation_energy_eV_per_atom": -0.783, "structure_is_from": "the Materials Project"}, {"formula": "O2", "space_group": "C2/m", "share_of_atoms": 0.05, "formation_energy_eV_per_atom": -0.028, "structure_is_from": "the Materials Project"}], "energy_above_that_mixture_meV_per_atom": 40}, "notes_on_the_results": {"notes": ["Through its 6 O, Tl shares corners with 6 Np. Through its 6 O, Np shares corners with 6 Tl. That count leaves out Rb.", "No moments survive from a start with parallel spins.", "The band gap is direct, at the zone-boundary point k = (0.5, 0, 0.5). The conduction bands are as low at Γ, to within 0.01 eV. Here k is in the reciprocal axes of the conventional cell."]}, "run_times": {"relaxation_and_ground_state": ["The learned potential PET-OMat, first guess at the structure, which DFT may not use (10 atoms): 7 s on 4 vCPUs (AMD EPYC).", "r²SCAN single point, 3 runs (10 atoms): from 4 s (75 k-points) to 16 s (75 k-points, spin-polarised) on 4 vCPUs (AMD EPYC), summing to 29 s.", "r²SCAN single point (10 atoms, 75 k-points, spin-polarised): 21 s on 16 vCPUs (Intel Xeon).", "r²SCAN relaxation (10 atoms, 75 k-points, 7 steps): 21 s on 4 vCPUs (AMD EPYC).", "r²SCAN single point with band energies, 3 runs (10 atoms, 75 k-points): from 4 s (bands at 20 k-points) to 10 s (bands at 59 k-points) on 4 vCPUs (AMD EPYC), summing to 21 s.", "r²SCAN+SOC single point with band energies (10 atoms, 75 k-points, bands at 10 k-points): 36 s on 4 vCPUs (AMD EPYC).", "r²SCAN+SOC single point with band energies (10 atoms, 75 k-points, with a search for the band edges over many further k-points): 69 s on 16 vCPUs (Intel Xeon).", "Together these used 32 vCPU-minutes."]}}